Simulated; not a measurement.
{"formula": "TmCrO4", "space_group": "I4_122", "property": "electronic permittivity and Born charges", "method": {"name": "HSE06 perturbation theory, with the ions held, on the structure from r²SCAN+U (U = 1 eV on Cr), in its magnetic order", "program": "our DFT code", "known_error": "In our tests of HSE06 on 15 magnetic insulators, beside four in which it gave no value or didn't finish, the electronic permittivity was typically 6% from the measured one, and no crystal's mean error was much over 10%, except in two compounds of Eu, whose values were 20 and 51% too high, but no tested crystal had 4f in the core."}, "notes": ["The indices and the reflectance, at normal incidence, hold well below the gap and above the vibrations, and the polarisability is by Clausius and Mossotti's relation. A single permittivity is a mean over directions, and the single index and the reflectance follow from the mean electronic permittivity. The principal indices are listed lowest first, and the birefringence is their spread.", "Tensors have x along a and y in the plane of a and b, and a Born tensor is that of the atom at its site's listed position, with a row for each direction of the field.", "The structure's stability wasn't tested in HSE06.", "The remaining notes are on the crystal's structure and ground state.", "Tm is calculated as trivalent, with its 4f electrons held in the core, so their moment and levels are left out. Its PAW file is pslibrary's, regenerated with an added f projector that was set by agreement with VASP.", "Tm's empty 4f level may really lie below the conduction band, and narrow the gap.", "r²SCAN+U can choose the wrong magnetic order, or give one to a crystal that really has none.", "With a U, an order of the d orbitals can distort a crystal far more than it really does."], "caution": "Some of these results are doubtful; see the notes after them.", "values": {"electronic_permittivity": 4.13, "refractive_index": 2.03, "principal_refractive_indices": [1.955, 1.955, 2.178], "birefringence": 0.223, "reflectance_below_the_gap": 0.116, "electronic_polarisability_Å3_per_formula_unit": 9.25, "electronic_permittivity_tensor": [[3.82, 0, 0], [0, 3.82, 0], [0, 0, 4.74]], "born_charges_e": [{"site": "Tm", "mean": 4.46, "tensor": [[4.17, 0.18, 0], [0.18, 4.17, 0], [0, 0, 5.02]]}, {"site": "Cr", "mean": 3.97, "tensor": [[3.32, -0.44, 0], [-0.44, 3.32, 0], [0, 0, 5.29]]}, {"site": "O", "mean": -2.11, "tensor": [[-0.83, 0.18, -0.07], [0.1, -2.91, 1.18], [0, 1.15, -2.58]]}]}, "structure": {"cell": {"a": 7.012, "c": 6.173}, "sites": [["Tm", "4a", 0, 0, 0], ["Cr", "4b", 0, 0, 0.5], ["O", "16g", 0.0047, 0.1848, 0.3237]], "relaxed_in": "r²SCAN+U (U = 1 eV on Cr)", "starting_structure": "a measured one from the Crystallography Open Database"}, "ground_state": {"method": "r²SCAN+U", "program": "our DFT code", "energy_above_hull_meV_per_atom": 0, "magnetic_order_without_4f_moments": "ferromagnetic"}, "notes_on_the_results": {"notes": ["Where the gap without exact exchange is narrow or closed, as it is here, HSE06's electronic permittivity can be far off.", "The remaining notes are on the crystal's structure and ground state.", "The crystal's structure is within 0.1 Å of space group I4_1/amd.", "The crystal's relaxation began in space group I4_1/amd with 12 atoms in the primitive cell, and didn't keep that symmetry.", "Learned potentials relaxed some other structures of this formula and put them higher, and DFT didn't calculate them, so one may still be lower.", "In our tests on oxides of tetravalent or pentavalent Cr, so narrow a gap in r²SCAN with a U was typically a quarter of HSE06's. So it may be several times too narrow, though the only one that we could set against measurement was too wide."]}, "run_times": {"this_property": ["Our DFT code, HSE06 single point (12 atoms, 45 k-points, spin-polarised): 1.8 min on 16 vCPUs (AMD EPYC).", "Our DFT code, HSE06 DFPT permittivity and Born charges with their ground state (12 atoms, 45 k-points, spin-polarised): 13 min on 32 vCPUs (AMD EPYC).", "Together these used 7.6 vCPU-hours."]}}